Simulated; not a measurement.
{"formula": "C8H14N4OS", "space_group": "P-1", "property": "orbital make-up of the electronic states", "method": {"name": "r²SCAN+rVV10, with Löwdin's projections of the states", "program": "our DFT code", "known_error": "In our tests on 61 crystals, our DFT code and VASP agreed within 0.05 eV on a centre and 1 point on a share nine times in ten, but another choice of orbitals often changes a share by 10 to 60% of itself, and typically moves a centre by 0.1 eV, or by 0.3 for an early metal's d and 0.7 for a metal's p."}, "notes": ["Our DFT code projects the states on free atoms' orbitals, made orthogonal by Löwdin's method, and our own script averages over energy, so counts and shares are approximate.", "A shell's centre is the mean energy of the middle 80% of its filled states, over all its element's atoms, and its marks are the means around their 10% and 90% points. Its count includes its share of the bonds, so a formally empty shell has one too.", "What a shell has below the lowest energy that is counted, as in the 2s bands of N, O and F, is left out, so its count can be short.", "Energies are from the valence-band top, and states are counted down to −12 eV. A shell may have gaps between its marks, so its centre is a mean and needn't be a level. Weight in a distant band can pull a mark far out, and the centre too.", "The shares of the highest filled and the lowest empty state are means over any states that are degenerate with them. Those within 0.3 eV can differ, since a flatter band nearby can outweigh that state.", "The rest of the states lies in shells that aren't named, such as most elements' outer s, or in no orbital, as between the atoms.", "The remaining notes are on the crystal's structure and ground state.", "In a crystal of molecules, the gap in r²SCAN+rVV10 was typically 35 to 45% narrower than by G₀W₀ in our tests."], "structure": {"cell": {"a": 6.327, "b": 8.989, "c": 9.772, "alpha": 77.07, "beta": 77.61, "gamma": 69.31}, "sites": [["C", "2i", 0.0284, 0.1803, 0.4347], ["C", "2i", 0.0694, 0.7215, 0.3124], ["C", "2i", 0.1146, 0.6786, 0.1647], ["C", "2i", 0.1106, 0.2866, 0.8887], ["C", "2i", 0.2515, 0.4992, 0.1655], ["C", "2i", 0.2616, 0.6914, 0.3865], ["C", "2i", 0.2519, 0.7806, 0.0629], ["C", "2i", 0.385, 0.06, 0.2358], ["H", "2i", 0.0724, 0.3185, 0.9948], ["H", "2i", 0.1658, 0.4236, 0.2441], ["H", "2i", 0.1558, 0.909, 0.0574], ["H", "2i", 0.2107, 0.159, 0.8948], ["H", "2i", 0.2629, 0.4691, 0.0612], ["H", "2i", 0.2151, 0.3549, 0.8185], ["H", "2i", 0.2825, 0.7507, 0.9564], ["H", "2i", 0.4618, 0.8055, 0.5428], ["H", "2i", 0.4243, 0.4712, 0.187], ["H", "2i", 0.4164, 0.7573, 0.0958], ["H", "2i", 0.4271, 0.0376, 0.1265], ["H", "2i", 0.4468, 0.156, 0.2438], ["H", "2i", 0.4653, 0.9502, 0.3051], ["H", "2i", 0.4575, 0.6203, 0.6081], ["O", "2i", 0.4634, 0.6201, 0.3489], ["N", "2i", 0.141, 0.2131, 0.6313], ["N", "2i", 0.1958, 0.7537, 0.5131], ["N", "2i", 0.1951, 0.1646, 0.5024], ["N", "2i", 0.3589, 0.7388, 0.5967], ["S", "2i", 0.0774, 0.1217, 0.2698]], "relaxed_in": "r²SCAN+rVV10", "starting_structure": "a measured one from the Crystallography Open Database"}, "values": {"filled_shells": {"C 2p": {"electrons_per_atom": 2.8, "centre_eV": -4.58, "lower_mark_eV": -8.5, "upper_mark_eV": -2.0}, "H 1s": {"electrons_per_atom": 0.7, "centre_eV": -4.87, "lower_mark_eV": -9.9, "upper_mark_eV": -2.5}, "O 2p": {"electrons_per_atom": 4.6, "centre_eV": -3.31, "lower_mark_eV": -6.5, "upper_mark_eV": -0.6}, "N 2p": {"electrons_per_atom": 3.3, "centre_eV": -4.45, "lower_mark_eV": -9.3, "upper_mark_eV": -0.5}, "S 3p": {"electrons_per_atom": 3.8, "centre_eV": -2.68, "lower_mark_eV": -6.2, "upper_mark_eV": -0.2}}, "shares_within_0.3_eV_of_the_valence_band_top_percent": {"N 2p": 39, "S 3p": 21, "C 2p": 15, "O 2p": 12, "H 1s": 2, "the rest": 11}, "shares_within_0.3_eV_of_the_conduction_band_bottom_percent": {"N 2p": 43, "C 2p": 40, "O 2p": 8, "S 3p": 2, "H 1s": 2, "the rest": 4}, "shares_of_the_highest_filled_state_percent": {"N 2p": 49, "O 2p": 18, "C 2p": 11, "S 3p": 4, "H 1s": 1, "the rest": 17}, "shares_of_the_lowest_empty_state_percent": {"N 2p": 45, "C 2p": 40, "O 2p": 8, "H 1s": 2, "S 3p": 1, "the rest": 4}}, "ground_state": {"method": "r²SCAN+rVV10", "program": "our DFT code", "energy_above_hull_meV_per_atom": 236, "magnetic_order": "none"}, "notes_on_the_results": {"notes": ["The remaining notes are on the crystal's structure and ground state.", "Its volume ends 8% smaller than in the measured structure from which it began. The calculation leaves out thermal and zero-point expansion."]}, "run_times": {"this_property": ["Our DFT code, r²SCAN+rVV10 single point with density of states (56 atoms, 45 k-points, 420-point k-mesh for the density of states): 1.8 min on 16 vCPUs (AMD EPYC)."]}}